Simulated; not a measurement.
{"formula": "InGa7N8", "space_group": "Cm", "property": "shifts of the vibrations at Γ with pressure", "method": {"name": "harmonic modes at Γ, from force constants by perturbation theory in r²SCAN, in cells with 2% less and more volume, with the shape and atoms relaxed", "program": "The DFT code, with our own scripts for the modes and their slopes", "known_error": "In our tests on 14 insulators without moments, half of 62 measured slopes, all under 10 cm⁻¹ per GPa, were met within 0.4, and nine in ten within 1.1."}, "notes": ["A Grüneisen parameter is −d ln ν/d ln V, and a slope is that times the frequency over the bulk modulus, both at zero pressure and 0 K.", "In our tests, two codes' Grüneisen parameters differed by up to 0.15 for lines above 170 cm⁻¹, and mostly by up to 0.4 for those from 90 to 150, and none under 90 was compared. For a line near 90 cm⁻¹ that pressure softens fast, they were −5.9 and −4.4.", "Polar modes are taken at their transverse frequencies.", "The cell's angles change too, so the axes' changes needn't add up to the volume's.", "The remaining notes are on the crystal's structure and ground state.", "The gap in r²SCAN is typically 20 to 30% too narrow, by our tests."], "structure": {"cell": {"a": 10.509, "b": 6.455, "c": 7.669, "beta": 133.15}, "sites": [["In", "2a", 0, 0, 0], ["Ga", "2a", 0.0865, 0, 0.6668], ["Ga", "2a", 0.501, 0, 0.0054], ["Ga", "2a", 0.578, 0, 0.6665], ["Ga", "4b", 0.2498, 0.2524, 0.5026], ["Ga", "4b", 0.3363, 0.2496, 0.1729], ["N", "2a", 0.2018, 0, 0.0009], ["N", "2a", 0.2747, 0, 0.6686], ["N", "2a", 0.69, 0, 0.0039], ["N", "2a", 0.7544, 0, 0.6489], ["N", "4b", 0.0246, 0.2636, 0.1807], ["N", "4b", 0.4376, 0.2522, 0.5038]], "relaxed_in": "r²SCAN", "starting_structure": "an ordered model of a disordered alloy, made by putting other elements into a structure from the Materials Project or the Crystallography Open Database and relaxing it with the learned potential PET-OMat"}, "values": {"highest_mode_slope_cm-1_per_GPa": 4.4, "highest_mode_gruneisen_parameter": 1.19, "least_gruneisen_parameter_of_modes_from_50_cm-1": -0.5, "modes": [{"frequency_cm-1": 116, "symmetry": "A″", "allowed_in": "Raman and infrared", "gruneisen_parameter": -0.5, "slope_cm-1_per_GPa": -0.3, "kinetic_energy_and_motion": "In 52%, Ga 38%"}, {"frequency_cm-1": 121, "symmetry": "A′", "allowed_in": "Raman and infrared", "gruneisen_parameter": -0.5, "slope_cm-1_per_GPa": -0.3, "kinetic_energy_and_motion": "In 49%, Ga 41%"}, {"frequency_cm-1": 133, "symmetry": "A′", "allowed_in": "Raman and infrared", "gruneisen_parameter": 0.1, "slope_cm-1_per_GPa": 0.0, "kinetic_energy_and_motion": "In 58%, Ga 35%"}, {"frequency_cm-1": 137, "symmetry": "A″", "allowed_in": "Raman and infrared", "gruneisen_parameter": -0.3, "slope_cm-1_per_GPa": -0.2, "kinetic_energy_and_motion": "Ga 88%"}, {"frequency_cm-1": 155, "symmetry": "A′", "allowed_in": "Raman and infrared", "gruneisen_parameter": 0.0, "slope_cm-1_per_GPa": 0.0, "kinetic_energy_and_motion": "Ga 81%"}, {"frequency_cm-1": 163, "symmetry": "A″", "allowed_in": "Raman and infrared", "gruneisen_parameter": -0.1, "slope_cm-1_per_GPa": -0.1, "kinetic_energy_and_motion": "Ga 84%"}, {"frequency_cm-1": 169, "symmetry": "A″", "allowed_in": "Raman and infrared", "gruneisen_parameter": 0.2, "slope_cm-1_per_GPa": 0.2, "kinetic_energy_and_motion": "Ga 92%"}, {"frequency_cm-1": 169, "symmetry": "A′", "allowed_in": "Raman and infrared", "gruneisen_parameter": 0.2, "slope_cm-1_per_GPa": 0.2, "kinetic_energy_and_motion": "Ga 92%"}, {"frequency_cm-1": 172, "symmetry": "A″", "allowed_in": "Raman and infrared", "gruneisen_parameter": 0.16, "slope_cm-1_per_GPa": 0.1, "kinetic_energy_and_motion": "Ga 92%"}, {"frequency_cm-1": 173, "symmetry": "A′", "allowed_in": "Raman and infrared", "gruneisen_parameter": 0.21, "slope_cm-1_per_GPa": 0.2, "kinetic_energy_and_motion": "Ga 92%"}, {"frequency_cm-1": 174, "symmetry": "A″", "allowed_in": "Raman and infrared", "gruneisen_parameter": 0.08, "slope_cm-1_per_GPa": 0.1, "kinetic_energy_and_motion": "Ga 91%"}, {"frequency_cm-1": 178, "symmetry": "A′", "allowed_in": "Raman and infrared", "gruneisen_parameter": 0.5, "slope_cm-1_per_GPa": 0.5, "kinetic_energy_and_motion": "Ga 90%"}, {"frequency_cm-1": 190, "symmetry": "A″", "allowed_in": "Raman and infrared", "gruneisen_parameter": 0.18, "slope_cm-1_per_GPa": 0.2, "kinetic_energy_and_motion": "Ga 92%"}, {"frequency_cm-1": 226, "symmetry": "A′", "allowed_in": "Raman and infrared", "gruneisen_parameter": 0.76, "slope_cm-1_per_GPa": 0.9, "kinetic_energy_and_motion": "Ga 90%"}, {"frequency_cm-1": 293, "symmetry": "A′", "allowed_in": "Raman and infrared", "gruneisen_parameter": 0.87, "slope_cm-1_per_GPa": 1.4, "kinetic_energy_and_motion": "Ga 87%"}, {"frequency_cm-1": 304, "symmetry": "A′", "allowed_in": "Raman and infrared", "gruneisen_parameter": 1.22, "slope_cm-1_per_GPa": 2.0, "kinetic_energy_and_motion": "Ga 94%"}, {"frequency_cm-1": 319, "symmetry": "A′", "allowed_in": "Raman and infrared", "gruneisen_parameter": 1.02, "slope_cm-1_per_GPa": 1.8, "kinetic_energy_and_motion": "Ga 88%"}, {"frequency_cm-1": 323, "symmetry": "A″", "allowed_in": "Raman and infrared", "gruneisen_parameter": 1.02, "slope_cm-1_per_GPa": 1.8, "kinetic_energy_and_motion": "Ga 83%, In 16%"}, {"frequency_cm-1": 324, "symmetry": "A′", "allowed_in": "Raman and infrared", "gruneisen_parameter": 1.12, "slope_cm-1_per_GPa": 1.9, "kinetic_energy_and_motion": "Ga 98%"}, {"frequency_cm-1": 328, "symmetry": "A″", "allowed_in": "Raman and infrared", "gruneisen_parameter": 1.09, "slope_cm-1_per_GPa": 1.9, "kinetic_energy_and_motion": "Ga 99%"}, {"frequency_cm-1": 330, "symmetry": "A′", "allowed_in": "Raman and infrared", "gruneisen_parameter": 1.11, "slope_cm-1_per_GPa": 2.0, "kinetic_energy_and_motion": "Ga 97%"}, {"frequency_cm-1": 514, "symmetry": "A′", "allowed_in": "Raman and infrared", "gruneisen_parameter": 1.61, "slope_cm-1_per_GPa": 4.4, "kinetic_energy_and_motion": "N 84%, Ga 15%; stretches Ga–N"}, {"frequency_cm-1": 525, "symmetry": "A″", "allowed_in": "Raman and infrared", "gruneisen_parameter": 1.6, "slope_cm-1_per_GPa": 4.5, "kinetic_energy_and_motion": "N 85%; stretches Ga–N"}, {"frequency_cm-1": 526, "symmetry": "A′", "allowed_in": "Raman and infrared", "gruneisen_parameter": 1.61, "slope_cm-1_per_GPa": 4.5, "kinetic_energy_and_motion": "N 86%; stretches Ga–N"}, {"frequency_cm-1": 540, "symmetry": "A″", "allowed_in": "Raman and infrared", "gruneisen_parameter": 1.67, "slope_cm-1_per_GPa": 4.8, "kinetic_energy_and_motion": "N 90%; stretches Ga–N"}, {"frequency_cm-1": 546, "symmetry": "A′", "allowed_in": "Raman and infrared", "gruneisen_parameter": 1.65, "slope_cm-1_per_GPa": 4.8, "kinetic_energy_and_motion": "N 89%; stretches Ga–N"}, {"frequency_cm-1": 551, "symmetry": "A″", "allowed_in": "Raman and infrared", "gruneisen_parameter": 1.59, "slope_cm-1_per_GPa": 4.7, "kinetic_energy_and_motion": "N 90%; stretches Ga–N"}, {"frequency_cm-1": 560, "symmetry": "A′", "allowed_in": "Raman and infrared", "gruneisen_parameter": 1.55, "slope_cm-1_per_GPa": 4.6, "kinetic_energy_and_motion": "N 93%; stretches Ga–N"}, {"frequency_cm-1": 562, "symmetry": "A″", "allowed_in": "Raman and infrared", "gruneisen_parameter": 1.52, "slope_cm-1_per_GPa": 4.6, "kinetic_energy_and_motion": "N 90%; stretches Ga–N"}, {"frequency_cm-1": 567, "symmetry": "A′", "allowed_in": "Raman and infrared", "gruneisen_parameter": 1.62, "slope_cm-1_per_GPa": 4.9, "kinetic_energy_and_motion": "N 92%; stretches Ga–N"}, {"frequency_cm-1": 582, "symmetry": "A′", "allowed_in": "Raman and infrared", "gruneisen_parameter": 1.38, "slope_cm-1_per_GPa": 4.3, "kinetic_energy_and_motion": "N 92%; stretches Ga–N"}, {"frequency_cm-1": 584, "symmetry": "A″", "allowed_in": "Raman and infrared", "gruneisen_parameter": 1.52, "slope_cm-1_per_GPa": 4.7, "kinetic_energy_and_motion": "N 92%; stretches Ga–N"}, {"frequency_cm-1": 587, "symmetry": "A′", "allowed_in": "Raman and infrared", "gruneisen_parameter": 1.47, "slope_cm-1_per_GPa": 4.6, "kinetic_energy_and_motion": "N 92%; stretches Ga–N"}, {"frequency_cm-1": 591, "symmetry": "A′", "allowed_in": "Raman and infrared", "gruneisen_parameter": 1.3, "slope_cm-1_per_GPa": 4.1, "kinetic_energy_and_motion": "N 93%"}, {"frequency_cm-1": 598, "symmetry": "A″", "allowed_in": "Raman and infrared", "gruneisen_parameter": 1.39, "slope_cm-1_per_GPa": 4.4, "kinetic_energy_and_motion": "N 92%; stretches Ga–N"}, {"frequency_cm-1": 600, "symmetry": "A″", "allowed_in": "Raman and infrared", "gruneisen_parameter": 1.46, "slope_cm-1_per_GPa": 4.7, "kinetic_energy_and_motion": "N 92%; stretches Ga–N"}, {"frequency_cm-1": 605, "symmetry": "A″", "allowed_in": "Raman and infrared", "gruneisen_parameter": 1.47, "slope_cm-1_per_GPa": 4.7, "kinetic_energy_and_motion": "N 91%; stretches Ga–N"}, {"frequency_cm-1": 633, "symmetry": "A′", "allowed_in": "Raman and infrared", "gruneisen_parameter": 1.42, "slope_cm-1_per_GPa": 4.8, "kinetic_energy_and_motion": "N 97%; stretches Ga–N"}, {"frequency_cm-1": 655, "symmetry": "A′", "allowed_in": "Raman and infrared", "gruneisen_parameter": 1.33, "slope_cm-1_per_GPa": 4.7, "kinetic_energy_and_motion": "N 98%; stretches Ga–N"}, {"frequency_cm-1": 664, "symmetry": "A′", "allowed_in": "Raman and infrared", "gruneisen_parameter": 1.34, "slope_cm-1_per_GPa": 4.8, "kinetic_energy_and_motion": "N 99%; stretches Ga–N"}, {"frequency_cm-1": 668, "symmetry": "A″", "allowed_in": "Raman and infrared", "gruneisen_parameter": 1.31, "slope_cm-1_per_GPa": 4.7, "kinetic_energy_and_motion": "N 99%; stretches Ga–N"}, {"frequency_cm-1": 680, "symmetry": "A′", "allowed_in": "Raman and infrared", "gruneisen_parameter": 1.31, "slope_cm-1_per_GPa": 4.8, "kinetic_energy_and_motion": "N 99%; stretches Ga–N"}, {"frequency_cm-1": 685, "symmetry": "A″", "allowed_in": "Raman and infrared", "gruneisen_parameter": 1.29, "slope_cm-1_per_GPa": 4.7, "kinetic_energy_and_motion": "N 99%; stretches Ga–N"}, {"frequency_cm-1": 688, "symmetry": "A′", "allowed_in": "Raman and infrared", "gruneisen_parameter": 1.22, "slope_cm-1_per_GPa": 4.5, "kinetic_energy_and_motion": "N 99%"}, {"frequency_cm-1": 694, "symmetry": "A′", "allowed_in": "Raman and infrared", "gruneisen_parameter": 1.19, "slope_cm-1_per_GPa": 4.4, "kinetic_energy_and_motion": "N 98%"}], "bulk_modulus_GPa": 187, "percent_change_of_axes_for_1_percent_of_volume": {"a": 0.32, "b": 0.34, "c": 0.33}}, "ground_state": {"method": "r²SCAN", "program": "dft", "energy_above_hull_meV_per_atom": 30, "magnetic_order": "none"}, "notes_on_the_results": {"notes": ["A separate calculation of its harmonic spectrum, by frozen waves, found no imaginary mode at its own wavevectors."]}, "run_times": {"this_property": ["r²SCAN relaxation in a fixed cell, 7 runs (16 atoms, 192 k-points): from 12 s (1 step) to 23 s (4 steps) on 16 vCPUs (AMD EPYC), summing to 2.1 min.", "r²SCAN DFPT Γ-point phonons with their ground state, 3 runs (16 atoms, 96 k-points): 51 to 57 s each on 16 vCPUs (AMD EPYC), summing to 2.8 min.", "Together these used 77 vCPU-minutes."]}}